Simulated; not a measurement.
{"formula": "Ba3V2O8", "space_group": "R-3m", "property": "the electronic and static permittivities, Born charges and optical vibrations at Γ", "method": {"name": "the dielectric response, starting from the crystal as relaxed in BLYP", "program": "our DFT code", "run_in": "BLYP", "as_run": ["Our DFT code calculated the response to a field and the vibrations at Γ by perturbation theory in BLYP, for the relaxed crystal."], "by_quantity": ["birefringence: BLYP, of the electrons alone, at long wavelengths; in size", "refractive index: BLYP, of the electrons alone, at long wavelengths"], "in_general": "Perturbation theory gives the electronic permittivity and, except in most magnets, the Born charges. Where it can't take the ground state's functional, another stands in. Harmonic vibrations give the ions' part. Against measurements, r²SCAN's electronic permittivity was typically 5% off (HSE06's 2%), at worst 31% high or 66% low, and the top frequency 3%. Across 120 crystals, r²SCAN's static permittivity was typically 4% off below 20, and 21% above. Our DFT code gives the electrons' response and force constants. A repeat uses VASP. Our own scripts take slopes where runs give only forces or Berry phases, impose symmetry and sum rules, find the modes, and apply Gonze and Lee's formulas."}, "notes": ["Our DFT code calculated the response to a field and the vibrations at Γ by perturbation theory in BLYP, for the relaxed crystal."], "values": {"electronic_permittivity": 3.72, "static_permittivity": 27.5, "refractive_index": 1.927, "birefringence": 0.007, "lowest_optical_vibration_at_Γ_in_cm⁻¹": 33, "highest_vibration_at_Γ_without_the_longitudinal_shift_in_cm⁻¹": 827, "highest_vibration_at_Γ_with_the_longitudinal_shift_in_cm⁻¹": 888}, "structure": {"cell": {"a": 5.954, "c": 21.611}, "sites": [["Ba", "3a", 0, 0, 0], ["Ba", "6c", 0, 0, 0.2057], ["V", "6c", 0, 0, 0.4069], ["O", "6c", 0, 0, 0.3275], ["O", "18h", 0.1593, 0.8407, 0.5665]], "relaxed_in": "BLYP", "starting_structure": "a measured one from the Crystallography Open Database"}, "notes_on_the_results": {"notes": ["Electronic permittivity ε∞, with the ions held: 3.71 in the plane of a and b and 3.73 along c, with a mean of 3.72. Well below the gap and above the vibrations, the mean gives a refractive index of 1.927, and the birefringence is 0.007, with the higher index for a field along c.", "Born charges in e, as means over directions: Ba1 +2.75 (principal values +2.40, +2.92 and +2.92), Ba2 +3.03 (principal values +2.80, +2.80 and +3.49), V +3.20, O1 −1.77 (principal values −3.45, −0.92 and −0.92), O2 −1.95 (principal values −3.28, −1.28 and −1.28).", "Static permittivity, with the ions free and the cell held: 35.1 in the plane of a and b and 12.1 along c, with a mean of 27.5. Of the 23.7 that the ions add to the mean, 10.3 comes from the vibration at 77 cm⁻¹ (kinetic energy 50% Ba, 36% O and 15% V), 9.19 from that at 33 cm⁻¹ (69% Ba and 29% O) and 2.43 from that at 137 cm⁻¹ (37% Ba, 35% O and 28% V). The polar vibrations' mean frequency, weighted by what each adds and taken over inverse squares, is 47 cm⁻¹.", "Optical vibrations at Γ, without the longitudinal shift, run from 33 to 827 cm⁻¹, and number 36. The lowest one's kinetic energy is 69% Ba and 29% O, and the highest one's 90% O and 10% V. With the field that a long polar wave brings, the highest frequency in any direction is 888 cm⁻¹, and that vibration's kinetic energy is 73% O and 26% V."]}, "run_times": {"this_calculation": ["Our DFT code, BLYP DFPT Γ-point phonons, permittivity and Born charges with their ground state (13 atoms, 50 k-points, further k-points of its own for the field's response): 18 s on 16 vCPUs (AMD EPYC)."]}}